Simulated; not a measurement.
{"formula": "CuAlS2", "space_group": "I-42d", "property": "electric field gradients and quadrupole couplings", "method": {"name": "r²SCAN", "program": "dft", "known_error": "In our tests on 74 crystals, 83 quadrupole couplings of various elements lay typically 10% from the measured ones, and within 25% four times in five, though small ones can be far off."}, "notes": ["The gradients are for atoms at rest. Vzz is the tensor's principal value of largest size. A coupling is the size of eQVzz/h, for the isotope's tabulated quadrupole moment Q (Stone, IAEA, INDC(NDS)-0833, 2021).", "The remaining notes are on the crystal's structure and ground state.", "r²SCAN puts Cu's and Ag's filled d levels too high, so such a compound's gap is typically 0.6 to 1.1 eV too narrow, and can close."], "caution": "Some of these results are doubtful; see the notes after them.", "values": {"sites": {"Cu": {"Vzz_1e21_V_per_m2": 0.89, "asymmetry": 0.0, "Vzz_axis": "along c", "isotope": "63Cu", "quadrupole_coupling_size_MHz": 4.71, "highest_NQR_line_MHz": 2.36}, "Al": {"Vzz_1e21_V_per_m2": -0.24, "asymmetry": 0.0, "isotope": "27Al", "quadrupole_coupling_size_MHz": 0.868, "highest_NQR_line_MHz": 0.26}, "S": {"Vzz_1e21_V_per_m2": -3.76, "asymmetry": 0.9, "isotope": "33S", "quadrupole_coupling_size_MHz": 6.3, "highest_NQR_line_MHz": 3.55}}}, "structure": {"cell": {"a": 5.294, "c": 10.478}, "sites": [["Cu", "4a", 0, 0, 0], ["Al", "4b", 0, 0, 0.5], ["S", "8d", 0.2568, 0.25, 0.125]], "relaxed_in": "r²SCAN", "starting_structure": "a measured one from the Crystallography Open Database"}, "ground_state": {"method": "r²SCAN", "program": "dft", "energy_above_hull_meV_per_atom": 0, "magnetic_order": "none"}, "notes_on_the_results": {"notes": ["By Löwdin's projections, Cu's d orbitals hold 9.83 electrons, and dxy + dx²−y² − (dxz + dyz)/2 − dz² is 0.00, with z along the axis of Vzz. These counts move charge from anions to cations, so they compare only between sites with like neighbours, and to about 0.03 electron. A positive imbalance makes Vzz more positive, but uneven p orbitals, which aren't counted, often outweigh it.", "Where the asymmetry is near 1, Vzz's sign and axis say little."]}, "run_times": {"this_property": ["r²SCAN single point with electric field gradients (8 atoms, 245 k-points): 8 s on 4 vCPUs (Intel Xeon).", "r²SCAN single point (8 atoms, 245 k-points): 18 s on 4 vCPUs (Intel Xeon).", "Together these used 1.7 vCPU-minutes."]}}